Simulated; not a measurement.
{"formula": "RaSrHfZrO6", "space_group": "P2_1/m", "property": "electric field gradients and quadrupole couplings", "method": {"name": "r²SCAN", "program": "dft", "known_error": "In our tests on 74 crystals, 83 quadrupole couplings of various elements lay typically 10% from the measured ones, and within 25% four times in five, though small ones can be far off."}, "notes": ["The gradients are for atoms at rest. Vzz is the tensor's principal value of largest size. A coupling is the size of eQVzz/h, for the isotope's tabulated quadrupole moment Q (Stone, IAEA, INDC(NDS)-0833, 2021). A site's number counts its element's sites in the structure's order.", "Spin–orbit coupling is left out, which can move the gradients at and beside Hf. In our tests it moved some heavy elements' by next to nothing, and Bi's in Bi₂Se₃ by over half.", "We haven't compared a gradient at Ra with measurement, so the known error doesn't cover it.", "The remaining notes are on the crystal's structure and ground state.", "Nearly all the compounds of Ra from which the hull is built are copies of like elements' compounds, so a missing competing phase is likelier than usual.", "The gap in r²SCAN is typically 20 to 30% too narrow, by our tests."], "caution": "Some of these results are doubtful; see the notes after them.", "values": {"sites": {"Ra": {"Vzz_1e21_V_per_m2": 4.99, "asymmetry": 0.39}, "Sr": {"Vzz_1e21_V_per_m2": -2.49, "asymmetry": 0.03, "isotope": "87Sr", "quadrupole_coupling_size_MHz": 18.4, "highest_NQR_line_MHz": 3.06}, "Hf": {"Vzz_1e21_V_per_m2": -1.0, "asymmetry": 0.54, "isotope": "177Hf", "quadrupole_coupling_size_MHz": 81.7, "highest_NQR_line_MHz": 17.0}, "Zr": {"Vzz_1e21_V_per_m2": -0.51, "asymmetry": 0.19, "isotope": "91Zr", "quadrupole_coupling_size_MHz": 2.15, "highest_NQR_line_MHz": 0.641}, "O1": {"Vzz_1e21_V_per_m2": -0.26, "asymmetry": 0.59, "Vzz_axis": "along a", "isotope": "17O", "quadrupole_coupling_size_MHz": 0.16, "highest_NQR_line_MHz": 0.045}, "O2": {"Vzz_1e21_V_per_m2": 0.83, "asymmetry": 0.99, "isotope": "17O", "quadrupole_coupling_size_MHz": 0.512, "highest_NQR_line_MHz": 0.136}, "O3": {"Vzz_1e21_V_per_m2": 0.65, "asymmetry": 0.24, "Vzz_axis": "at 83° to its shortest bond (to Hf)", "isotope": "17O", "quadrupole_coupling_size_MHz": 0.401, "highest_NQR_line_MHz": 0.119}, "O4": {"Vzz_1e21_V_per_m2": -0.85, "asymmetry": 0.59, "Vzz_axis": "along its bonds to Hf and Zr", "isotope": "17O", "quadrupole_coupling_size_MHz": 0.525, "highest_NQR_line_MHz": 0.149}}}, "structure": {"cell": {"a": 5.915, "b": 5.906, "c": 8.333, "beta": 90.01}, "sites": [["Ra", "2e", 0.2463, 0.25, 0], ["Sr", "2e", 0.2452, 0.25, 0.4999], ["Hf", "2e", 0.7503, 0.25, 0.7435], ["Zr", "2e", 0.7504, 0.25, 0.2568], ["O", "2e", 0.7241, 0.25, 0.9986], ["O", "2e", 0.8027, 0.25, 0.5006], ["O", "4f", 0.0008, 0.5008, 0.2416], ["O", "4f", 0.4989, 0.501, 0.2816]], "relaxed_in": "r²SCAN", "starting_structure": "a guess, made by putting other elements into another crystal's structure, with its cell estimated from like compounds, by learned potentials and a fit to DFT's volumes"}, "ground_state": {"method": "r²SCAN", "program": "dft", "energy_above_hull_meV_per_atom": 21, "magnetic_order": "none"}, "notes_on_the_results": {"notes": ["By Löwdin's projections, O2's p orbital along the axis of Vzz holds 1.67 electrons, and the two across it 1.66 each on average; O3's p orbital along the axis of Vzz holds 1.67 electrons, and the two across it 1.67 each on average; O4's p orbital along the axis of Vzz holds 1.66 electrons, and the two across it 1.67 each on average. These counts move charge from anions to cations, so they compare only between sites with like neighbours, and to about 0.03 electron. In our tests an imbalance of under 0.2 electron followed the gradient poorly.", "Where the asymmetry is near 1, Vzz's sign and axis say little.", "The remaining notes are on the crystal's structure and ground state.", "The crystal's relaxation began in space group P2_1 with 20 atoms in the primitive cell, and ended within 0.03 Å of the higher symmetry of space group P2_1/m."]}, "run_times": {"this_property": ["r²SCAN single point with electric field gradients (20 atoms, 150 k-points): 31 s on 16 vCPUs (Intel Xeon).", "r²SCAN single point (20 atoms, 150 k-points): 33 s on 16 vCPUs (Intel Xeon).", "Together these used 17 vCPU-minutes."]}}